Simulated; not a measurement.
{"material": "amorphous SiO₂/largely crystalline HfO₂ with an oxide layer of 75% Y and 25% Sr", "family": "dipole layers between amorphous silica and largely crystalline hafnia", "design": {"dopant": "Sr", "codopant": "Y", "share": 75}, "added_cations_1e14_per_cm2": {"Sr": 1.81, "Y": 5.44}, "method": "Learned potentials made this structure. NEP89 quenched the two films, and PET-MAD relaxed them, and then, with every mass set to 25 u, melted the middle of the stack at 5000 K, held it at 3200 K for 4.5 ps, cooled it to 1400 K in 9 ps and then to 100 K, and relaxed it. r²SCAN at 500 eV (PAW, Γ point, dipole correction) then relaxed it for up to 12 steps, towards 0.12 eV/Å. Atoms tagged 0 stayed where the potentials put them, and those tagged 2 moved as one body. The undoped stacks' and crystalline oxides' values were calculated beforehand in the DFT code, with the same PAW files. A threshold shift is the vacuum step of a blank, which is the same stack with a layer of HfO₂, less this stack's.", "check_against_measurements": "This method missed its check: for six elements, differences between mean shifts were 0.32 V off, where 0.25 was allowed and predicting no change gives 0.44. That supports a large change's direction, and not its size. The other quantities are unchecked. Measured with Sr alone, in other stacks: the most negative of five caps of unknown dose (Kirsch et al., Applied Physics Letters, 2008), whose shifts were 0.25 to 0.6 V in size (Sivasubramani et al., VLSI Symposium 2007). Measured with Y alone, in other stacks: −0.14 V for 0.1 nm of its oxide, and −0.22 V for 0.7 nm (Zheng et al., IEEE Transactions on Electron Devices, 2022).", "limits": "There is no silicon channel, gate metal or fixed charge, and the layer was put at the interface by hand. The potentials have no explicit long-range electrostatics. PET-MAD's energies favour large dipoles more than r²SCAN's do, so it probably exaggerates differences between layers. The slab's free faces can set its gap. The melt's height is fixed by an assumed volume for each oxide, which the added thickness mostly repeats.", "note": "This is one small glass. Its step scatters from glass to glass by 0.6 to 1.2 V, depending on the layer, so only the mean of many is a prediction. A state's shares are as the DFT code divides it among the atoms, and another division would give other shares.", "zero_of_the_shifts": "The blank only adds HfO₂ to HfO₂, which should shift nothing, yet its vacuum step lies 0.26 ± 0.05 V from that of the stack with no layer, for an unknown cause. So the zero of these shifts is unsure by about that much, and those from the blank were mostly more negative than the measured ones.", "threshold_shift_of_all_cells_V": {"mean": -0.587, "standard_error": 0.08, "cells": 128, "mean_from_the_stack_with_no_layer": -0.322}, "r2SCAN": {"vacuum_step_hafnia_less_silica_eV": -0.562, "slab_gap_eV": 3.915, "highest_filled_state_shares": {"Si": 0.01, "O": 0.94, "Hf": 0.01, "Y": 0.04, "Sr": 0.01}, "lowest_empty_state_shares": {"Si": 0.0, "O": 0.38, "Hf": 0.61, "Y": 0.0, "Sr": 0.0}, "threshold_shift_V": -1.52, "largest_force_left_eV_per_angstrom": 0.101, "dopants": {"Sr": {"effective_coordination_number": 6.51, "oxygen_bond_angstrom": 2.588, "share_of_its_oxygens_on_Si": 0.29, "share_of_its_oxygens_on_Hf": 0.57}, "Y": {"effective_coordination_number": 5.16, "oxygen_bond_angstrom": 2.267, "share_of_its_oxygens_on_Si": 0.43, "share_of_its_oxygens_on_Hf": 0.43}}, "Si_O_Si_bridges": 45, "oxygens_on_one_Si": 7, "O_O_bonds": 0}, "structure_from_the_learned_potentials": {"cell_angstrom": [10.5, 10.5, 29.0], "elements": "Si Si Si O O Si O Si O O O O O Si O Si O Si O O O Si O O Si O O O O O Si Si Si O Si Si O Si O O O O Si O Si O O O O O Si Si O O O Si Si O O O Si O O Si O O O O O O O O Hf O O O Hf O O O O O O O O O O O Hf Hf O O O O Hf O Hf Hf Hf Hf Hf O O O O Hf O Hf O Hf Hf O O O O Hf O O Hf O Hf Hf Hf O O Hf Hf O Hf Hf O O O O Hf O O O O O O O O O O Y Y Y Sr O Y O O O O O Y O Y O Sr O O", "tags": "1000001001111010101000100000111111001100000110100011111111101111011010001222122122122221111112211121212112121222112111222112211122122121112212211111111111111111111", "positions_angstrom": [[4.351, 6.096, 11.762], [4.351, 6.326, 8.738], [2.448, 8.462, 7.89], [2.838, 4.144, 6.049], [7.627, 9.33, 5.192], [5.653, 1.527, 7.639], [5.177, 0.716, 8.961], [7.677, 0.293, 5.886], [6.146, 0.677, 6.32], [0.691, 4.498, 12.602], [7.744, 7.588, 12.321], [3.866, 6.334, 10.26], [4.096, 7.47, 12.628], [7.079, 5.138, 5.992], [8.579, 10.105, 11.826], [1.261, 4.443, 6.299], [2.025, 4.267, 10.289], [0.442, 7.311, 6.24], [4.199, 9.329, 10.757], [1.574, 8.473, 6.506], [0.241, 3.421, 5.498], [9.214, 2.897, 5.814], [8.519, 5.081, 12.115], [8.537, 1.519, 5.155], [8.112, 7.9, 5.822], [5.745, 7.101, 8.58], [7.882, 7.853, 7.443], [10.353, 6.924, 7.691], [10.015, 3.719, 10.401], [0.493, 0.293, 11.345], [0.093, 7.56, 9.198], [9.62, 10.263, 10.554], [7.512, 6.202, 11.518], [0.212, 6.148, 9.983], [7.291, 6.694, 8.432], [4.309, 4.074, 6.728], [5.964, 9.561, 12.385], [7.482, 9.154, 12.67], [3.362, 9.729, 8.237], [4.557, 2.524, 7.04], [8.149, 4.062, 5.43], [8.451, 0.153, 7.304], [8.473, 1.536, 8.172], [9.671, 8.76, 9.871], [3.933, 10.395, 9.577], [7.405, 5.312, 7.584], [1.492, 8.354, 9.185], [3.285, 7.091, 7.804], [7.002, 2.208, 8.242], [9.685, 7.836, 5.387], [4.313, 9.25, 12.475], [9.706, 3.936, 12.046], [7.855, 6.474, 9.932], [3.41, 4.884, 12.417], [9.252, 2.742, 13.068], [0.944, 8.34, 15.594], [2.05, 0.88, 11.495], [9.107, 0.959, 9.583], [2.902, 10.454, 12.543], [4.376, 4.826, 8.162], [2.095, 4.006, 11.892], [5.951, 5.74, 11.744], [2.778, 0.93, 10.068], [0.632, 4.614, 9.53], [0.984, 4.418, 7.919], [4.21, 9.335, 14.16], [10.111, 8.117, 16.485], [9.368, 2.627, 7.412], [9.055, 1.37, 15.947], [7.318, 6.586, 5.257], [1.026, 5.926, 5.662], [5.529, 4.662, 5.802], [1.294, 10.181, 19.758], [3.867, 6.47, 22.022], [6.355, 1.224, 23.781], [3.868, 9.97, 22.024], [6.626, 3.013, 19.602], [6.397, 6.471, 21.824], [1.15, 6.466, 21.845], [5.225, 3.051, 18.117], [6.354, 4.722, 23.779], [3.555, 1.216, 23.842], [5.3, 1.276, 20.164], [8.794, 8.218, 23.845], [1.109, 4.717, 23.802], [6.354, 8.227, 23.774], [9.124, 2.963, 22.03], [7.824, 1.272, 19.675], [6.782, 10.021, 19.711], [4.338, 8.266, 18.233], [5.318, 8.178, 20.072], [2.514, 4.661, 19.996], [2.514, 2.526, 14.925], [6.396, 9.977, 21.82], [2.406, 6.468, 23.425], [5.626, 6.253, 18.19], [1.309, 6.274, 19.702], [9.242, 4.682, 18.247], [10.242, 1.215, 22.325], [9.183, 1.314, 18.054], [7.647, 9.968, 23.409], [2.994, 9.709, 18.8], [1.151, 9.968, 21.844], [10.454, 4.679, 20.199], [5.269, 4.7, 20.192], [2.406, 2.966, 23.425], [8.914, 4.93, 16.239], [10.239, 4.715, 22.327], [7.924, 8.325, 19.965], [7.647, 6.468, 23.412], [2.406, 9.968, 23.425], [9.124, 9.966, 22.028], [0.459, 5.834, 17.991], [2.492, 1.325, 19.989], [6.399, 2.966, 21.822], [1.329, 2.987, 19.669], [2.776, 3.01, 18.135], [8.067, 9.91, 17.913], [7.647, 2.965, 23.411], [3.554, 8.218, 23.841], [4.986, 4.72, 22.306], [3.941, 4.808, 18.514], [6.828, 6.514, 19.782], [1.151, 2.962, 21.843], [3.87, 2.969, 22.026], [9.389, 8.448, 18.318], [3.97, 1.214, 18.551], [3.534, 5.198, 16.485], [4.984, 8.221, 22.303], [4.987, 1.22, 22.305], [0.104, 10.217, 18.159], [1.11, 8.219, 23.802], [8.793, 4.715, 23.843], [3.044, 6.813, 18.797], [10.24, 8.218, 22.327], [7.81, 4.708, 19.788], [10.473, 1.288, 20.167], [0.302, 8.202, 19.948], [1.111, 1.219, 23.802], [8.797, 1.214, 23.844], [10.499, 2.968, 18.077], [9.124, 6.467, 22.033], [3.553, 4.719, 23.84], [5.456, 10.067, 18.231], [2.42, 8.738, 16.273], [9.54, 0.515, 14.032], [4.45, 3.121, 15.776], [6.95, 6.375, 16.356], [1.164, 4.548, 15.825], [6.174, 4.767, 15.338], [3.603, 7.246, 15.052], [0.683, 9.727, 14.664], [7.935, 9.512, 14.175], [4.022, 0.947, 16.566], [5.246, 7.955, 16.374], [8.275, 6.65, 18.173], [7.824, 3.254, 15.245], [2.084, 2.388, 12.092], [2.699, 0.34, 14.965], [1.401, 6.972, 14.826], [6.201, 10.3, 15.845], [6.151, 2.012, 14.994], [7.911, 3.011, 17.852]]}, "structure_after_r2SCAN": {"cell_angstrom": [10.5, 10.5, 29.0], "elements": "Si Si Si O O Si O Si O O O O O Si O Si O Si O O O Si O O Si O O O O O Si Si Si O Si Si O Si O O O O Si O Si O O O O O Si Si O O O Si Si O O O Si O O Si O O O O O O O O Hf O O O Hf O O O O O O O O O O O Hf Hf O O O O Hf O Hf Hf Hf Hf Hf O O O O Hf O Hf O Hf Hf O O O O Hf O O Hf O Hf Hf Hf O O Hf Hf O Hf Hf O O O O Hf O O O O O O O O O O Y Y Y Sr O Y O O O O O Y O Y O Sr O O", "tags": "1000001001111010101000100000111111001100000110100011111111101111011010001222122122122221111112211121212112121222112111222112211122122121112212211111111111111111111", "positions_angstrom": [[4.389, 6.2, 11.75], [4.351, 6.326, 8.738], [2.448, 8.462, 7.89], [2.838, 4.144, 6.049], [7.627, 9.33, 5.192], [5.653, 1.527, 7.639], [5.23, 0.696, 8.943], [7.677, 0.293, 5.886], [6.146, 0.677, 6.32], [0.723, 4.618, 12.562], [7.786, 7.633, 12.326], [3.868, 6.395, 10.255], [4.2, 7.614, 12.574], [7.079, 5.138, 5.992], [8.664, 10.137, 11.757], [1.261, 4.443, 6.299], [2.084, 4.348, 10.302], [0.442, 7.311, 6.24], [4.203, 9.357, 10.657], [1.574, 8.473, 6.506], [0.241, 3.421, 5.498], [9.214, 2.897, 5.814], [8.559, 5.151, 12.083], [8.537, 1.519, 5.155], [8.112, 7.9, 5.822], [5.745, 7.101, 8.58], [7.882, 7.853, 7.443], [10.353, 6.924, 7.691], [10.062, 3.77, 10.344], [0.559, 0.306, 11.148], [0.099, 7.574, 9.187], [9.662, 10.277, 10.471], [7.538, 6.264, 11.5], [0.254, 6.183, 9.984], [7.291, 6.694, 8.432], [4.309, 4.074, 6.728], [6.071, 9.656, 12.133], [7.54, 9.223, 12.575], [3.362, 9.729, 8.237], [4.557, 2.524, 7.04], [8.149, 4.062, 5.43], [8.451, 0.153, 7.304], [8.473, 1.536, 8.172], [9.654, 8.782, 9.789], [3.94, 10.446, 9.52], [7.405, 5.312, 7.584], [1.492, 8.372, 9.178], [3.285, 7.091, 7.804], [7.002, 2.208, 8.242], [9.685, 7.836, 5.387], [4.408, 9.408, 12.328], [9.764, 4.036, 11.958], [7.893, 6.514, 9.916], [3.46, 4.985, 12.413], [9.309, 2.826, 12.917], [1.046, 8.796, 15.201], [2.056, 0.962, 11.328], [9.108, 0.995, 9.564], [2.974, 10.595, 12.342], [4.376, 4.826, 8.162], [2.146, 4.07, 11.918], [5.979, 5.81, 11.691], [2.833, 1.06, 9.926], [0.699, 4.661, 9.523], [0.984, 4.418, 7.919], [4.372, 9.691, 13.956], [10.168, 8.639, 16.034], [9.368, 2.627, 7.412], [9.219, 1.811, 15.658], [7.318, 6.586, 5.257], [1.026, 5.926, 5.662], [5.529, 4.662, 5.802], [1.554, 10.726, 19.32], [4.162, 7.037, 21.583], [6.65, 1.79, 23.342], [4.162, 10.536, 21.585], [6.879, 3.567, 19.18], [6.692, 7.037, 21.385], [1.445, 7.033, 21.406], [5.479, 3.569, 17.674], [6.649, 5.288, 23.339], [3.85, 1.783, 23.403], [5.567, 1.846, 19.739], [9.089, 8.784, 23.405], [1.404, 5.283, 23.362], [6.65, 8.793, 23.335], [9.419, 3.53, 21.591], [8.087, 1.836, 19.313], [7.057, 10.58, 19.294], [4.611, 8.813, 17.899], [5.607, 8.724, 19.67], [2.787, 5.224, 19.546], [2.701, 3.018, 14.469], [6.691, 10.544, 21.381], [2.701, 7.034, 22.986], [5.901, 6.75, 17.762], [1.576, 6.837, 19.256], [9.493, 5.243, 17.828], [10.537, 1.781, 21.886], [9.448, 1.851, 17.727], [7.942, 10.535, 22.97], [3.253, 10.241, 18.411], [1.446, 10.535, 21.405], [10.736, 5.241, 19.749], [5.539, 5.239, 19.754], [2.701, 3.532, 22.985], [9.163, 5.43, 15.817], [10.534, 5.281, 21.888], [8.195, 8.862, 19.547], [7.942, 7.034, 22.972], [2.701, 10.534, 22.986], [9.419, 10.532, 21.589], [0.692, 6.436, 17.558], [2.744, 1.878, 19.554], [6.694, 3.533, 21.383], [1.598, 3.552, 19.223], [3.03, 3.551, 17.704], [8.317, 10.472, 17.561], [7.942, 3.531, 22.972], [3.849, 8.784, 23.402], [5.28, 5.286, 21.866], [4.213, 5.337, 18.078], [7.099, 7.04, 19.34], [1.446, 3.528, 21.403], [4.165, 3.535, 21.587], [9.625, 8.991, 17.927], [4.221, 1.768, 18.147], [3.71, 5.671, 16.058], [5.28, 8.788, 21.864], [5.282, 1.786, 21.866], [0.36, 10.741, 17.724], [1.405, 8.785, 23.363], [9.088, 5.281, 23.403], [3.303, 7.347, 18.323], [10.535, 8.784, 21.888], [8.085, 5.251, 19.379], [10.736, 1.854, 19.704], [0.568, 8.757, 19.526], [1.406, 1.786, 23.363], [9.092, 1.78, 23.404], [10.762, 3.533, 17.626], [9.419, 7.033, 21.593], [3.848, 5.285, 23.401], [5.701, 10.638, 17.838], [2.466, 9.239, 15.93], [9.515, 0.752, 13.854], [4.628, 3.613, 15.324], [7.236, 6.946, 15.877], [1.298, 4.994, 15.392], [6.396, 5.27, 15.03], [3.704, 7.644, 14.904], [0.808, 10.162, 14.248], [7.936, 9.623, 14.082], [4.163, 1.459, 16.161], [5.423, 8.469, 16.062], [8.514, 7.186, 17.741], [7.998, 3.692, 14.994], [1.989, 2.441, 11.974], [2.805, 0.791, 14.628], [1.515, 7.421, 14.468], [6.267, 10.783, 15.48], [6.325, 2.477, 14.575], [8.163, 3.549, 17.46]]}, "run_times": ["melt and quench of 2 cells with the learned potential PET-MAD, 64 runs (163 atoms): 2,223 to 6,086 s each on 4 vCPUs (AMD EPYC, Intel Xeon).", "r²SCAN relaxation, 128 runs (163 atoms): 107 to 1,267 s each on 16 vCPUs (AMD EPYC, Intel Xeon).", "HSE06 single point, 4 runs (163 atoms): 440 to 743 s each on 16 vCPUs (AMD EPYC)."]}